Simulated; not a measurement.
{"property": "capture of carriers at a defect's level", "host": "rutile GeO₂", "formula": "GeO2", "space_group": "P4_2/mnm", "defect": "N on a site of O", "symbol": "N_O", "level": "(+5/+4)", "method": "Every value is calculated by DFT, and not measured, in our plane-wave PAW DFT code. Each is under its method's name: the screened hybrid HSE06; DD-r²SCAN, which is r²SCAN with a share of 1/ε∞ = 0.249 of unscreened exact exchange; the middle-range hybrid HISS; or plain r²SCAN, whose gap is too narrow. The cell has 144 sites, on r²SCAN's lattice, with one mean-value k-point and smooth cutoffs centred on 510 eV (HSE06 and HISS) and 540 eV (DD-r²SCAN and r²SCAN). Each charge's start came from a search of many sites, shapes and spins in r²SCAN and HSE06, on an earlier build. HSE06 relaxed those starts. To find two states that a downhill path joins, one charge's structure is then given the other charge and relaxed. Each method relaxed both states at those spins, and followed each along the line through the minima, with closed shells kept unpolarised. Lower electronic states were searched for at both minima's structures, and not at the other points. The points take a looser SCF tolerance than the default, which moved a test's energy by under 0.2 meV. Where the carrier leaves its orbital on the defect, the difference of the two curves is extended as a straight line. Levels have Kumagai and Oba's correction (Phys. Rev. B 89, 195205), and count from that method's own band edges. The ions beyond the cell are added, as a second vibration that a point charge displaces, to the relaxation energies, Huang–Rhys factors, light, barriers and cross-sections. Cross-sections follow Alkauskas, Yan and Van de Walle (Phys. Rev. B 90, 075202), on each method's anharmonic curves. All take HSE06's electron–phonon coupling with the bands within 26 meV of the edge, uncorrected for the cell's charge, and a point charge's Sommerfeld factor at HSE06's harmonic mean mass. That analysis is by our own code. There is no spin–orbit coupling, dispersion term, vibrational entropy or narrowing of the gap by vibrations.", "lab_check": {"result": "This kind missed most of the marks that were set before it was compared with measurements. Only its levels passed. The figures are HSE06's, mostly for Si, Ge and GaN, and no gate oxide or silicon nitride was checked.", "levels": "Passed in HSE06 and DD-r²SCAN, and missed in the other two. 55 of 57 were found, and missed by 0.13 eV on average (10% of the gap), and by up to 0.67. DD-r²SCAN's missed by 0.13, HISS's by 0.18 and r²SCAN's by 0.28. Differences within a host missed by 0.14 eV, which is 90% of their mean size, though those over 0.2 eV had the right sign in 93% of pairs. The only three in oxides (Ga₂O₃ and ZnO) were all about 0.4 eV too shallow (34 to 71% of their depth). HSE06's gaps of GaN and AlN are 8% too narrow, and the other hybrids' 5 to 16% too wide. Oxides' gaps may be further off.", "relaxation_energies": "Missed. 20 were too large by 0.17 eV on average (53% of the measured mean), as an offset and not a factor, and the other hybrids' were larger still. In GaN about 0.07 eV of that comes from how the measured ones are defined. Changes within a host were good to 28%, and those over 0.1 eV had the right sign in 96% of pairs. Ten phonon energies were 37% too low, largely as they leave out the ions beyond the cell.", "light": "Missed. All 16 energies were too low, by 0.45 eV on average (17%; DD-r²SCAN's missed by 12% and HISS's by 11%) and by up to 1.3 in ZnO, though changes over 0.2 eV within a host all had the right sign. Ten widths in GaN were within 11% on average, but their order was unreliable.", "cross_sections": "Missed badly. 30 of 44 got a value. The 16 that release under three times their relaxation energy were off by a median factor of 10, and by up to 10⁵. The other 14 were off by a median factor of about 6,000, and by up to 10¹⁰ or more, nearly all too low, as were all 7 at attractive centres.", "barriers": "Missed. The cross-sections' own had a value for only 11, which missed by 0.02 eV on average, or as much as their size. Of the 16 classical barriers on the curves, 8 were under 0.1 eV, and the rest were 0.12 to 2.3 eV. So a high barrier or a small cross-section here doesn't show that the real capture is slow."}, "known_error": "A random sample, of 69 levels of 25 defects, was repeated in HSE06 in a cell about twice as large, at one k-point. In gaps over 2 eV the levels moved by 0.3% of the gap on average, the relaxation energies by 1.5% of their mean and the barriers by 5% of theirs. In narrower gaps those were 1.3%, 7% and 27%, the last mostly in a few cases. Cross-sections typically moved under twofold, but at worst by over 10⁵ (in Ge). By the later, fuller set of those repeats, about one in nine distances between the minima, and one in seven Huang–Rhys factors, moved by 10% or more. Searching 26 crossings in all coordinates changed their barriers by about 20% of their mean, and lowered 5 by over 0.1 eV. In a small cell, VASP's HSE06 repeated 172 sums of the two relaxation energies to 0.3% of their mean in the wider gaps, and to 0.5% in the narrower. In one more it ended in another electronic state, and was 55% higher. A barrier that rests on an extended curve is rough. Searching 61 defects again, with three times the random moves, found a lower state at 7 of their 183 stable charges (4%).", "definitions": "Q is the mass-weighted distance along the straight line from the higher charge's minimum (x = 0) to the lower's (x = 1). A charge's relaxation energy is its energy at the other's structure above its own minimum. Its phonon energy is from the cell's curvature along Q about that minimum, and its Huang–Rhys factor counts the phonons in its relaxation. A barrier on the curves is the least classical energy at which the two states meet, with the carrier at its band's edge. Tunnelling or a crossing off the line can make a real activation energy far lower, and a repulsive centre's field adds to it. Marcus's is (released − λ)²/4λ, for the mean relaxation energy λ, where the two are within twofold. A capture is inverted if it releases more than the final charge's relaxation energy. Light's energies are vertical ones, between the level and that band's edge. They're given where they lie in the gap and both charges keep the carrier on the defect, and don't show that it glows. A width is at half height, for a Gaussian. It takes one vibration along the line for all those in the cell, and so is narrower than they would give wherever soft and stiff ones both take part. A cross-section is for direct capture by many phonons alone, into one final structure, and is the coefficient over √(3kT/m), with the density-of-states mass. It leaves out capture through excited or hydrogen-like states, other vibrations, Auger capture and light, so a real one can be far larger. The carrier is taken to be in its band, though many oxides trap holes by themselves. A host's atom between the sites, with an empty site beside it, has sometimes just swung aside by about 1 Å, with its bonds whole. A small v is a vacancy.", "notes_with_values_in_HSE06_unless_they_name_another_method": ["Some of these results are doubtful; see the notes after them."], "band_gap_eV": {"HSE06": 3.77, "DD-r²SCAN": 5.0, "HISS": 5.04, "r²SCAN": 2.5}, "level_above_valence_band_eV": {"HSE06": 2.34, "DD-r²SCAN": 3.09, "HISS": 3.28, "r²SCAN": 1.27}, "distance_between_the_minima_u½Å": {"HSE06": 2.4, "DD-r²SCAN": 2.61, "HISS": 2.74, "r²SCAN": 2.24}, "longest_move_of_an_atom_Å": {"HSE06": 0.23, "DD-r²SCAN": 0.27, "HISS": 0.28, "r²SCAN": 0.21}, "part_of_each_relaxation_energy_from_ions_beyond_the_cell_eV": 0.32, "states": [{"charge": 5, "net_spin_μB": 0, "structure_in_HSE06": "One N lies between the sites, with 3 O at 1.40 Å. A 3-fold site of O is empty, 1.70 Å from the N.", "relaxation_energy_eV": {"HSE06": 1.41, "DD-r²SCAN": 1.6, "HISS": 1.71, "r²SCAN": 1.24}, "phonon_energy_meV": {"HSE06": 39, "DD-r²SCAN": 38, "HISS": 38, "r²SCAN": 38}, "Huang_Rhys_factor": {"HSE06": 32.0, "DD-r²SCAN": 37.0, "HISS": 40.0, "r²SCAN": 28.0}}, {"charge": 4, "net_spin_μB": 1, "structure_in_HSE06": "One N lies between the sites, with 3 O at 1.39 to 1.41 Å. A 3-fold site of O is empty, 1.76 Å from the N.", "relaxation_is_a_rough_one_from_an_extended_curve_in": "HSE06, DD-r²SCAN, HISS and r²SCAN", "relaxation_energy_eV": {"HSE06": 1.15, "DD-r²SCAN": 1.45, "HISS": 1.6, "r²SCAN": 0.99}, "phonon_energy_meV": {"HSE06": 39, "DD-r²SCAN": 42, "HISS": 43, "r²SCAN": 37}, "Huang_Rhys_factor": {"HSE06": 25.0, "DD-r²SCAN": 30.0, "HISS": 33.0, "r²SCAN": 21.0}}], "electron_capture": {"reaction": "N_O(+5) + e⁻ → N_O(+4)", "centre": "attractive", "energy_released_eV": {"HSE06": 1.44, "DD-r²SCAN": 1.91, "HISS": 1.76, "r²SCAN": 1.23}, "barrier_rests_on_an_extended_curve_in": "HSE06, DD-r²SCAN, HISS and r²SCAN", "barrier_on_the_curves_eV": {"HSE06": 0.02, "DD-r²SCAN": 0.04, "HISS": 0.0, "r²SCAN": 0.02}, "Marcus's_barrier_eV": {"HSE06": 0.0, "DD-r²SCAN": 0.02, "HISS": 0.0, "r²SCAN": 0.0}, "absorbed_light_that_frees_the_carrier_eV": {"HSE06": 2.84, "DD-r²SCAN": 3.51, "HISS": 3.47, "r²SCAN": 2.48}, "doubts_on_the_cross_section": "A value over 1.6e-13 cm² passes what s-wave scattering allows at 300 K, so it only shows that the capture is very fast.", "direct_multiphonon_cross_section_at_300_K_cm²": {"HSE06": 1.4e-11, "DD-r²SCAN": 9e-12, "HISS": 2.1e-11, "r²SCAN": 1.3e-11}, "its_range_among_the_hybrids_in_decades": 0.4, "in_HSE06": {"coupling_eV_per_u½Å": 0.36, "coupling_taken_at": "N_O(+4)", "Sommerfeld_factor_at_300_K": 32.0, "coefficient_at_300_K_cm³_per_s": 0.00031, "cross_section_cm²": {"150 K": 2.6e-11, "450 K": 9.3e-12}, "its_activation_energy_near_300_K_eV": -0.02}}, "hole_capture": {"reaction": "N_O(+4) + h⁺ → N_O(+5)", "centre": "repulsive", "energy_released_eV": {"HSE06": 2.34, "DD-r²SCAN": 3.09, "HISS": 3.28, "r²SCAN": 1.27}, "barrier_on_the_curves_eV": {"r²SCAN": 0.0}, "Marcus's_barrier_eV": {"HSE06": 0.22, "DD-r²SCAN": 0.4, "HISS": 0.4, "r²SCAN": 0.01}, "emitted_light_eV": {"HSE06": 0.93, "DD-r²SCAN": 1.49, "HISS": 1.57}, "its_width_at_0_K_eV": {"HSE06": 0.64, "DD-r²SCAN": 0.66, "HISS": 0.67}, "doubts_on_the_cross_section": "A point charge overstates the repulsion of so heavy or weakly screened a carrier.", "direct_multiphonon_cross_section_at_300_K_cm²": {"HSE06": "under 1e-24", "DD-r²SCAN": "under 1e-24", "HISS": "under 1e-24"}, "in_HSE06": {"coupling_eV_per_u½Å": 0.01, "coupling_taken_at": "N_O(+4)", "Sommerfeld_factor_at_300_K": 2.8e-09}}, "agreement_between_methods": {"the_level_lies": {"in the gap's upper half": "HSE06, DD-r²SCAN, HISS and r²SCAN"}, "the_lower_barrier_on_the_curves_is": {"the electron's": "HSE06, DD-r²SCAN and HISS", "neither, within 0.05 eV or both too high": "r²SCAN"}, "the_electron's_capture_is": {"inverted": "HSE06, DD-r²SCAN, HISS and r²SCAN"}, "the_hole's_capture_is": {"inverted": "HSE06, DD-r²SCAN, HISS and r²SCAN"}, "range_of_λ_among_the_hybrids_as_percent_of_its_mean": 25}, "atoms_in_HSE06": {"orbital_that_takes_the_carrier": "By Löwdin's projections at x = 0.5 and one k-point, which can make like atoms differ, it has 24% on Ge1 (mostly s), 10% on Ge2 (mostly p), 8% on O4 (mostly p) and 6% on Ge3 (mostly p), and 11% on the half of the atoms that is furthest from the defect.", "bonds_and_near_distances_that_change_most_Å_from_+5_to_+4": ["Ge5–O4 2.245 → 1.964", "Ge1–O4 1.808 → 1.917", "Ge1–O8 1.764 → 1.834", "Ge1–O5 1.915 → 1.983", "Ge1–O7 1.847 → 1.898", "O1–Ge4 2.129 → 2.079"], "columns": "atom | place at x = 0, in Å from the defect's middle | move to x = 1, in Å | moments at x = 0 and 1, in μB | Bader charges likewise", "nearest_atoms": ["N1 | 0.69 0.41 0.29 | 0.06 0.04 -0.03 | 0.00 0.05 | 0.44 0.45", "O1 | 1.73 1.20 -0.20 | 0.08 0.03 0.01 | 0.00 0.01 | -0.84 -0.85", "O2 | -0.04 1.35 1.04 | 0.03 0.03 -0.04 | 0.00 0.01 | -0.83 -0.84", "O3 | 1.40 -0.54 1.03 | 0.00 0.01 -0.02 | 0.00 0.00 | -0.84 -0.85", "Ge1 | -1.64 0.55 -1.88 | 0.08 -0.11 0.12 | 0.00 0.31 | 2.58 2.18", "Ge2 | -1.79 0.42 1.32 | 0.00 0.01 -0.08 | 0.00 0.11 | 2.59 2.47", "O4 | -2.21 1.14 -0.27 | -0.15 0.17 0.02 | 0.00 0.10 | -1.27 -1.28", "Ge3 | 0.78 -2.04 -0.41 | -0.02 0.03 0.00 | 0.00 0.04 | 2.57 2.54", "O5 | -0.20 1.81 -1.73 | 0.04 0.03 0.02 | 0.00 0.03 | -1.29 -1.28", "O6 | -2.82 -0.91 -1.72 | -0.07 -0.02 -0.01 | 0.00 0.05 | -1.30 -1.30", "Ge4 | 3.12 0.48 1.25 | 0.01 0.00 -0.01 | 0.00 0.00 | 2.61 2.61", "O7 | -0.68 -0.37 -3.16 | 0.02 -0.04 -0.04 | 0.00 0.05 | -1.29 -1.29", "O8 | -2.42 1.34 -3.25 | 0.05 -0.04 0.08 | 0.00 0.00 | -1.30 -1.31", "Ge5 | -3.81 2.71 -0.29 | 0.04 -0.04 0.01 | 0.00 0.02 | 2.62 2.63"]}, "curves_in_HSE06": {"columns": "x | Q in u½Å | the cell's energy in eV above its own minimum, of N_O(+5) | of N_O(+4). Brackets mark a point that the curve leaves out, as one charge's electrons are changing their state there or before it, and a dash one that wasn't obtained.", "points": ["-1.65 | -3.96 | 2.597 | (3.333)", "-1.20 | -2.88 | 1.394 | (2.129)", "-0.77 | -1.86 | 0.592 | (1.313)", "-0.36 | -0.88 | 0.135 | (0.808)", "0.00 | 0.00 | 0.000 | (0.544)", "0.25 | 0.60 | 0.065 | (0.387)", "0.50 | 1.20 | 0.264 | 0.210", "0.75 | 1.80 | 0.601 | 0.060", "1.00 | 2.40 | 1.082 | 0.000", "1.39 | 3.34 | 2.136 | 0.186", "1.69 | 4.07 | 3.212 | 0.626", "2.01 | 4.82 | 4.611 | 1.429", "2.31 | 5.56 | (6.283) | 2.641"]}, "host_crystal": {"primitive_cell_Å": ["0.0000 0.0000 2.8701", "4.4116 0.0000 0.0000", "0.0000 4.4116 0.0000"], "supercell_matrix": [[3, 0, 2], [-3, 2, 0], [-3, 0, 2]], "nearest_image_Å": 12.3, "means_over_directions_in_r²SCAN": {"optical_permittivity": 4.02, "static_permittivity": 13.1, "mean_longitudinal_optical_phonon_meV": 91}, "masses_of_one_band_and_valley_in_HSE06": {"electron": {"density_of_states": 0.27, "harmonic_mean": 0.27}, "hole": {"density_of_states": 1.3, "harmonic_mean": 1.3}}}, "notes_on_the_results": {"notes_with_values_in_HSE06_unless_they_name_another_method": ["In N_O(+5), N has left its site.", "The search for starts, in HSE06 or r²SCAN, met a state well under its own lowest N_O(+5), at this charge or another, in which the host had rearranged further or another defect had formed. That state wasn't taken as a start.", "This N_O(+4) lies 2.08 eV above the lowest that was found at that charge, and so is metastable. The level between the two charges' lowest states is at 0.26 eV from the valence band's edge.", "In N_O(+4), N has left its site.", "The search for starts, in HSE06 or r²SCAN, met a state well under its own lowest N_O(+4), at this charge or another, in which the host had rearranged further or another defect had formed. That state wasn't taken as a start.", "In HSE06, DD-r²SCAN, HISS and r²SCAN the charge correction of N_O(+5) is large or fits poorly, so the level is less sure.", "In HSE06 and r²SCAN the charge correction of N_O(+4) is large or fits poorly, so the level is less sure."]}, "run_times": ["HSE06 relaxation and search for lower electronic states in our DFT code, 4 runs (144 atoms): 18 to 53 s each on one H100.", "HSE06 in our DFT code: both charges' relaxations, the points of both curves, and the searches for lower electronic states (144 atoms): 134 s on one H100.", "HSE06 relaxation of the perfect supercell, and band edges in the primitive cell, in our DFT code (144 atoms): 15 s on one H100.", "HSE06 electron–phonon couplings with the band edges in our DFT code (144 atoms): 90 s on one H100.", "DD-r²SCAN in our DFT code: both charges' relaxations, the points of both curves, and the searches for lower electronic states (144 atoms): 172 s on one H100.", "DD-r²SCAN relaxation of the perfect supercell, and band edges in the primitive cell, in our DFT code (144 atoms): 16 s on one H100.", "HISS in our DFT code: both charges' relaxations, the points of both curves, and the searches for lower electronic states (144 atoms): 313 s on one H100.", "HISS relaxation of the perfect supercell, and band edges in the primitive cell, in our DFT code (144 atoms): 26 s on one H100.", "r²SCAN in our DFT code: both charges' relaxations, the points of both curves, and the searches for lower electronic states (144 atoms): 520 s on 32 vCPUs (AMD EPYC).", "r²SCAN relaxation of the perfect supercell, and band edges in the primitive cell, in our DFT code (144 atoms): 33 s on 32 vCPUs (Intel Xeon)."]}